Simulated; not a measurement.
{"formula": "Ba6Bi2Te3O18", "space_group": "Immm", "property": "large polarons", "method": {"name": "r²SCAN, by Fröhlich's model and Feynman's solution of it, from the band masses, the Born charges and the vibrations at Γ", "program": "dft", "known_error": "In our tests on six simple semiconductors and halides, the electrons' coupling lay within 20% of the value that follows from measurements in five (listed by Devreese, arXiv:cond-mat/0004497) and was half of it in CuCl (whose measured phonon we took from memory), and holes, edges of d or f bands and compounds of Pb, Bi or Po weren't tested."}, "notes": ["Spin–orbit coupling is left out. Where an edge is made of the levels of Bi or Te, other than s levels, it can change that carrier's mass severalfold, and the other values change with the mass.", "Masses are in electron masses, at the polar phonons' energy from each band edge, and α is the Fröhlich coupling. The model leaves out short-range forces, which can trap a carrier whatever its α.", "The remaining notes are on the crystal's structure and ground state.", "With spin–orbit coupling a gap in r²SCAN is usually too narrow, so it needn't be nearer the real one than the gap without."], "caution": "Some of these results are doubtful; see the notes after them.", "structure": {"cell": {"a": 6.003, "b": 8.519, "c": 18.053}, "sites": [["Ba", "4g", 0, 0.2776, 0], ["Ba", "8l", 0, 0.2329, 0.3467], ["Bi", "4i", 0, 0, 0.1664], ["Te", "2b", 0, 0.5, 0.5], ["Te", "4j", 0.5, 0, 0.3314], ["O", "4h", 0, 0.278, 0.5], ["O", "8l", 0, 0.2699, 0.1685], ["O", "8m", 0.2699, 0, 0.0771], ["O", "8m", 0.2713, 0, 0.2555], ["O", "8m", 0.275, 0, 0.4058]], "relaxed_in": "r²SCAN", "starting_structure": "a calculated one from the Materials Project"}, "values": {"electron_frohlich_coupling": null, "electron_polaron_binding_meV": null, "electron_polaron_mass_m_e": null, "hole_frohlich_coupling": null, "hole_polaron_binding_meV": null, "hole_polaron_mass_m_e": null, "mean_longitudinal_polar_phonon_meV": null}, "ground_state": {"method": "r²SCAN", "program": "dft", "energy_above_hull_meV_per_atom": 0, "magnetic_order": "none"}, "notes_on_the_results": {"notes": ["A vibration at Γ is imaginary, at 70i cm⁻¹, so the crystal would distort. That vibration's kinetic energy is 99% O.", "ε∞ is 4.41. What follows is for the undistorted crystal, and leaves out any vibration that stays imaginary with the long wave's own field. By the others, 1/ε∞ − 1/ε₀, as a mean over directions, is 0.193. The longitudinal polar modes that screen most lie between 26 and 87 meV. One mean stands for them only roughly. Of all this, only ε∞ counts as a value.", "Electrons: the conductivity mass is 0.51, and α uses ⟨√m⟩² = 0.52. Summed over the polar modes, α is 2.34, and with a mean phonon of 52 meV the length √(ħ/2mω) is 11.9 Å. The polaron is bound by 125 meV, and its mass is 0.82. None of these numbers for the electrons counts as a value, since the crystal would distort.", "Holes: the conductivity mass is 0.75, and α uses ⟨√m⟩² = 0.75. Summed over the polar modes, α is 2.82, and with a mean phonon of 52 meV the length √(ħ/2mω) is 9.9 Å. The polaron is bound by 152 meV, and its mass is 1.3. None of these numbers for the holes counts as a value, since the crystal would distort.", "The remaining notes are on the crystal's structure and ground state.", "Without spin–orbit coupling, a wide gap in r²SCAN of an oxide of Bi is typically within about 10% of the measured edge of absorption."]}, "run_times": {"this_property": ["r²SCAN DFPT Γ-point phonons, permittivity and Born charges with their ground state (29 atoms, 24 k-points, further k-points of its own for the field's response): 2.0 min on 16 vCPUs (Intel Xeon).", "r²SCAN single point with band energies, 3 runs (29 atoms, 24 k-points): from 5 s (bands at 15 k-points) to 60 s (bands at 99 k-points) on 16 vCPUs, summing to 1.9 min.", "r²SCAN single point with band energies, 2 runs (29 atoms, 24 k-points, bands at 1 k-point): 31 to 32 s each on 4 vCPUs (Intel Xeon).", "Together these used 67 vCPU-minutes."]}}